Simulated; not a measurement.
{"molecule": "Cu(CO)2", "what": "How dicarbonylcopper ionises, takes up an electron and breaks into ions, in the gas", "formula": "C2CuO2", "ligands": {"CO": "carbonyl"}, "about": "Each species is calculated as one molecule in vacuum, in its lowest form found. Molecules are chosen to fill series, and some have never been made.", "series": ["The ions of M(CO)2, in the gas", "The ions of Cu(CO)ₙ, in the gas", "Ions by the loss of CO from M(CO)2, in the gas", "Ions by the loss of CO from Cu(CO)ₙ, in the gas"], "method": {"program": "PySCF 2.15.1, with density fitting. Our own code converges most of its orbitals, by direct minimisation, moves the atoms, and does some of its sums in a faster order.", "structures": "Relaxed in ωB97X-D3(BJ) and def2-TZVP (def2-SVP on C and H past 12 atoms), with core potentials beyond Kr, and with diffuse s and p functions for an anion. Differences of its forces gave the harmonic vibrations. Hirshfeld's charges and spins rest on spherical, spin-restricted Hartree–Fock atoms in their ground configurations, with fractional fillings.", "search": "A neutral's shapes, conformers and spins were searched with the learned potential OrbMol-v2, and then with DFT. Each ion was relaxed in its likely spins, first in def2-SVP, from the neutral's structure, from forms that the potential proposed and, with up to 8 atoms, from stretched and bent ones. It's the lowest form that any start reached, even if its bonds changed. Other isomers weren't searched for, and may lie lower.", "energies": "Differences of single points on those structures, with all electrons and scalar relativity (X2C), in x2c-TZVPPall with diffuse s, p and d functions (on H, x2c-TZVPall with a diffuse s). Each electronic state is the lowest found in ωB97X-D3(BJ), and the other methods start from it. Open shells are unrestricted, and so is a singlet where that was found to lower it. The main method is ωB97M-V, whose VV10 term is added after convergence, and B2GP-PLYP is a double hybrid. Each species has the spin that is lowest in ωB97M-V, unless all three other functionals put another lower. PBE0, and r²SCAN more so, tend to spread a hole or an extra electron too widely, which makes such ions too stable. An anion counts only if it holds its electron, in ωB97M-V and at its own structure, since the energy of one that doesn't depends on the basis.", "CCSD(T)": "On BHandHLYP's determinant of the same state, in x2c-QZVPPall with diffuse s to f functions (on H, x2c-TZVPPall with diffuse s and p). The empty orbitals are cut to the natural ones with fillings over about 10⁻⁴, and MP2 adds the rest. The valence is correlated, with the outer core of groups 1 to 12 and the filled d shell of groups 13 and 14. It isn't extrapolated to a complete basis.", "shared_terms": "Every method's value includes the same spin–orbit shift, from two-component X2C with Boettger's screening, in a split-valence basis, with 30% exact and 70% non-collinear Slater exchange, whose spin part is scaled where a transition metal's spin would otherwise change. In tests that scaling itself lowered a state by up to 0.14 eV (2% of an ionisation energy), and which states had it isn't recorded. The shift can also miss much of a degenerate level's lowering, which matters most in small radicals of heavy metals. Adiabatic values and thresholds are for 0 K, with the same unscaled zero-point energies. Vertical ones have none. An affinity is positive where the anion lies below the neutral.", "neutrals_whose_search_was_refined_in_PBE0-D3(BJ)_in_dft": ["CO"]}, "checks_against_measurements": ["On 24 measured vertical ionisation energies of transition metals' compounds (d⁰ and d¹⁰ halides and oxides, metallocenes and two carbonyls), ωB97M-V is off by a mean of 0.22 eV (2.3%), which passes the limit of 5% that was set beforehand, as do its trends. It had no case like this one, so this counts as unchecked.", "On 23 measured adiabatic ionisation energies of transition metals' compounds (small oxides, carbonyls, Cp compounds and three monofluorides), ωB97M-V is off by a mean of 0.22 eV (2.9%), which passes the limit of 5% that was set beforehand, as do its trends. It had no case like this one, so this counts as unchecked.", "On 36 measured adiabatic electron affinities of transition metals' compounds (mostly oxides and carbonyls, with only two halides), ωB97M-V is off by a mean of 0.20 eV (9.8%), which passes the limit of 12% that was set beforehand, as do its trends. It had no case like this one, so this counts as unchecked.", "On 14 measured vertical detachment energies (two thirds of them of metal halides' closed-shell anions), ωB97M-V is off by a mean of 0.13 eV (2.7%), but that is too few to judge. It gave no value for 1 more. Its mean signed error is -2.0%, and its largest is 0.22 eV. Its differences between related molecules are 17% off, and 5 of the 5 that are clearly not zero have the right sign. The other methods' mean errors are PBE0-D3(BJ) 11.1% on 14, r²SCAN-D4 15.0% on 14, B2GP-PLYP-D3(BJ) 5.4% on 14, CCSD(T) 1.2% on 14.", "On 16 measured thresholds of dissociative ionisation (of halomethanes, three hydrides and three carbonyls), ωB97M-V is off by a mean of 0.25 eV (2.1%), which passes the limit of 3% that was set beforehand, as do its trends. It had no case like this one, so this counts as unchecked.", "Vertical affinities and the other thresholds have no check of their own."], "check_of_the_search": "120 of these molecules, of up to 25 atoms, were drawn at random and calculated again from other starts, with twice the search. Of 63 main-group ones, 59 kept their ionisation energies and adiabatic affinity within 0.05 eV (about 0.5% of an ionisation energy), and in 1 a value changed by over 0.2 eV or only one search found the ion. Of 57 with a transition metal, 54 kept their ionisation energies and adiabatic affinity within 0.05 eV (about 0.5% of an ionisation energy), and in none a value changed by over 0.2 eV or only one search found the ion.", "check_in_a_second_code": "Psi4 1.11 repeated ωB97M-V's single points for 56 small molecules drawn at random, from its own first guess and with no search for the electronic state. Of 99 adiabatic ionisation energies and affinities, 88 agree within 0.02 eV (about 0.2% of an ionisation energy, or 1% of an affinity), and 9 differ by over 0.1 eV. In 8 of those Psi4's total energies are the higher, as they would be if it stopped in a higher state. The median difference is 0.3 meV. ", "doubts": ["Some of these results are doubtful; see the notes after them."], "ionisation": {"vertical_ionisation_energy": {"eV": {"ωB97M-V": 6.02, "PBE0-D3(BJ)": 6.4, "r²SCAN-D4": 6.62, "B2GP-PLYP-D3(BJ)": 6.06, "CCSD(T)": 5.88}, "agreement": "They agree on its sign, and span 0.74 eV (12% of ωB97M-V's).", "of_which_eV": {"spin–orbit": 0.01}}, "adiabatic_ionisation_energy": {"eV": {"ωB97M-V": 5.82, "PBE0-D3(BJ)": 6.25, "r²SCAN-D4": 6.62, "B2GP-PLYP-D3(BJ)": 5.99, "CCSD(T)": 5.82}, "agreement": "They agree on its sign, and span 0.80 eV (14% of ωB97M-V's).", "of_which_eV": {"zero-point": 0.02, "spin–orbit": 0.01}}, "the_ion's_relaxation_from_the_neutral's_structure_in_ωB97M-V_eV": -0.22, "the_orbital_that_is_emptied_in_ωB97M-V": {"percent_on": {"C 2p": 62, "O 2p": 24, "beyond the free atoms' filled and partly filled shells": 15}, "rms_radius_Å": 2.2, "without_that_electron_it_is_a": "singlet"}}, "attachment": {"vertical_electron_affinity": {"eV": {"ωB97M-V": 0.57, "PBE0-D3(BJ)": 0.84, "r²SCAN-D4": 1.02, "B2GP-PLYP-D3(BJ)": 0.76, "CCSD(T)": 0.73}, "agreement": "They agree on its sign, and span 0.45 eV (79% of ωB97M-V's).", "of_which_eV": {"spin–orbit": 0.0}}, "adiabatic_electron_affinity": {"eV": {"ωB97M-V": 0.66, "PBE0-D3(BJ)": 0.94, "r²SCAN-D4": 1.18, "B2GP-PLYP-D3(BJ)": 0.92, "CCSD(T)": 0.84}, "agreement": "They agree on its sign, and span 0.52 eV (79% of ωB97M-V's).", "of_which_eV": {"zero-point": 0.02, "spin–orbit": 0.0}}, "anion's_vertical_detachment_energy": {"eV": {"ωB97M-V": 0.76, "PBE0-D3(BJ)": 1.03, "r²SCAN-D4": 1.21, "B2GP-PLYP-D3(BJ)": 0.96, "CCSD(T)": 0.88}, "agreement": "They agree on its sign, and span 0.45 eV (59% of ωB97M-V's).", "of_which_eV": {"spin–orbit": 0.0}}, "the_ion's_relaxation_from_the_neutral's_structure_in_ωB97M-V_eV": -0.07, "the_extra_electron's_orbital_in_the_relaxed_anion_in_ωB97M-V": {"percent_on": {"C 2p": 61, "O 2p": 22, "beyond the free atoms' filled and partly filled shells": 17}, "rms_radius_Å": 2.3, "without_that_electron_it_is_a": "doublet"}}, "breaking": {"a_threshold_is": "The least energy that an electron has to bring, for two parts at rest in their lowest forms. An ion can appear later than that, since no barrier or rate of breaking is calculated, and attachment happens only at the molecule's resonances, which aren't calculated either. A negative threshold means that the step gives out energy. To break a bond into neutrals or an ion pair, an electron usually has to excite the molecule first, which can take several eV more than the energy given. Only the breaks that are listed were calculated, and another, such as one within a ligand or the loss of H2 or HX, may need less.", "breaks": [{"parts": [{"species": "Cu(CO)", "name": "carbonylcopper", "spins": {"Cu(CO)": "doublet", "Cu(CO)⁺": "singlet", "Cu(CO)⁻": "singlet"}, "in_ωB97M-V_eV": {"adiabatic ionisation energy": 6.44, "adiabatic electron affinity, to Cu(CO)⁻ (as loosely held pieces)": 0.82}, "notes": ["Cu(CO)⁻ has 1 stretched or broken Cu–C bond (3.70 Å). Without the long bond, its pieces are Cu (Hirshfeld charge -0.89) and CO (Hirshfeld charge -0.11)."]}, {"species": "CO", "name": "carbon monoxide", "spins": {"CO": "singlet", "CO⁺": "doublet"}, "in_ωB97M-V_eV": {"adiabatic ionisation energy": 14.21}, "notes": ["No form of CO⁻ was found that holds its electron and lies less than 1 eV above CO, in ωB97X-D3(BJ) and without zero-point energy."]}], "thresholds": [{"bond dissociation energy at 0 K": "Cu(CO)2 → Cu(CO) + CO", "eV": {"ωB97M-V": 1.0, "PBE0-D3(BJ)": 1.29, "r²SCAN-D4": 1.59, "B2GP-PLYP-D3(BJ)": 1.24, "CCSD(T)": 1.19}, "agreement": "They agree on its sign, and span 0.59 eV (59% of ωB97M-V's).", "of_which_eV": {"zero-point": -0.1, "spin–orbit": 0.01}}, {"dissociative ionisation": "e⁻ + Cu(CO)2 → Cu(CO)⁺ + CO + 2 e⁻", "eV": {"ωB97M-V": 7.43, "PBE0-D3(BJ)": 8.03, "r²SCAN-D4": 8.67, "B2GP-PLYP-D3(BJ)": 7.8, "CCSD(T)": 7.65}, "agreement": "They agree on its sign, and span 1.24 eV (17% of ωB97M-V's).", "of_which_eV": {"zero-point": -0.06, "spin–orbit": 0.01}, "dissociation_energy_of_Cu(CO)2⁺_into_these_in_ωB97M-V_eV": 1.62}, {"dissociative ionisation": "e⁻ + Cu(CO)2 → Cu(CO) + CO⁺ + 2 e⁻", "eV": {"ωB97M-V": 15.21, "PBE0-D3(BJ)": 15.26, "r²SCAN-D4": 15.43, "B2GP-PLYP-D3(BJ)": 15.26, "CCSD(T)": 15.18}, "agreement": "They agree on its sign, and span 0.25 eV (2% of ωB97M-V's).", "of_which_eV": {"zero-point": -0.1, "spin–orbit": 0.01}, "dissociation_energy_of_Cu(CO)2⁺_into_these_in_ωB97M-V_eV": 9.39}, {"dissociative attachment": "e⁻ + Cu(CO)2 → Cu(CO)⁻ (as loosely held pieces) + CO", "eV": {"ωB97M-V": 0.18, "PBE0-D3(BJ)": 0.64, "r²SCAN-D4": 1.16, "B2GP-PLYP-D3(BJ)": 0.56, "CCSD(T)": 0.32}, "agreement": "They agree on its sign, and span 0.98 eV (544% of ωB97M-V's).", "of_which_eV": {"zero-point": -0.12, "spin–orbit": 0.01}, "dissociation_energy_of_Cu(CO)2⁻_into_these_in_ωB97M-V_eV": 0.84}, {"ion pair": "e⁻ + Cu(CO)2 → Cu(CO)⁻ (as loosely held pieces) + CO⁺ + e⁻", "eV": {"ωB97M-V": 14.39, "PBE0-D3(BJ)": 14.61, "r²SCAN-D4": 14.99, "B2GP-PLYP-D3(BJ)": 14.59, "CCSD(T)": 14.31}, "agreement": "They agree on its sign, and span 0.68 eV (5% of ωB97M-V's).", "of_which_eV": {"zero-point": -0.11, "spin–orbit": 0.01}}]}], "notes": ["In ωB97M-V the lowest dissociative ionisation here is e⁻ + Cu(CO)2 → Cu(CO)⁺ + CO + 2 e⁻, at 7.43 eV. It's the lowest in the other methods too."]}, "structures": [{"species": "Cu(CO)2", "spin": "doublet", "⟨S²⟩_in_ωB97M-V": 0.76, "starts_relaxed": {"by the learned potential": 16, "by DFT": 5}, "in_ωB97X-D3(BJ)": {"parts": [{"part": "Cu", "count": 1, "Hirshfeld_charge_e": 0.34, "Hirshfeld_spin": 0.21}, {"part": "CO", "count": 2, "distances_Å": {"Cu–C": 1.819}, "Hirshfeld_charge_e": -0.17, "Hirshfeld_spin": 0.39}], "angles_degrees": {"C–Cu–C": [180]}, "zero_point_energy_eV": 0.399, "harmonic_wavenumbers_cm⁻¹": "56 65 252 313 367 384 405 501 1928 2167", "atoms_Å": "Cu 0.000 0.000 0.000; C -1.528 0.394 0.905; O -2.489 0.643 1.474; C 1.528 -0.395 -0.904; O 2.489 -0.643 -1.474"}}, {"species": "Cu(CO)2⁺", "spin": "singlet", "starts_relaxed": {"by the learned potential": 16, "by DFT": 4}, "in_ωB97X-D3(BJ)": {"parts": [{"part": "Cu", "count": 1, "Hirshfeld_charge_e": 0.58}, {"part": "CO", "count": 2, "distances_Å": {"Cu–C": 1.935}, "Hirshfeld_charge_e": 0.21}], "angles_degrees": {"C–Cu–C": [180]}, "zero_point_energy_eV": 0.416, "harmonic_wavenumbers_cm⁻¹": "50 53 282 285 305 327 330 365 2344 2364", "atoms_Å": "Cu 0.000 0.000 0.000; C -1.622 0.425 0.965; O -2.555 0.670 1.521; C 1.620 -0.426 -0.967; O 2.552 -0.672 -1.526"}}, {"species": "Cu(CO)2⁻", "spin": "triplet", "⟨S²⟩_in_ωB97M-V": 2.03, "spins_relaxed": ["singlet", "triplet"], "electronic_energies_of_other_low_spins_over_this_one_eV": {"singlet": {"ωB97M-V": 0.12, "PBE0-D3(BJ)": 0.17, "r²SCAN-D4": 0.14, "B2GP-PLYP-D3(BJ)": 0.44, "note": "This is a mixture of spins (⟨S²⟩ is 1.01 in ωB97M-V), so the pure singlet's gap may differ much. It's probably about twice as large."}}, "starts_relaxed": {"by the learned potential": 24, "by DFT": 8}, "in_ωB97X-D3(BJ)": {"parts": [{"part": "Cu", "count": 1, "Hirshfeld_charge_e": 0.02, "Hirshfeld_spin": 0.53}, {"part": "CO", "count": 2, "distances_Å": {"Cu–C": 1.798}, "Hirshfeld_charge_e": -0.51, "Hirshfeld_spin": 0.73}], "angles_degrees": {"C–Cu–C": [180]}, "zero_point_energy_eV": 0.382, "harmonic_wavenumbers_cm⁻¹": "73 75 285 285 366 389 390 528 1868 1909", "atoms_Å": "Cu 0.000 0.000 0.000; C -1.482 0.344 0.959; O -2.450 0.569 1.586; C 1.481 -0.343 -0.961; O 2.449 -0.568 -1.588"}}], "notes_on_the_results": {"doubts": ["The methods disagree on the spin of Cu(CO)⁻: the triplet is lower in r²SCAN-D4, by up to 0.06 eV. The relaxed Cu(CO)⁻ is taken as the singlet in every method."]}, "run_times": ["search over shapes, conformers and spins, with the learned potential OrbMol-v2, 2 runs (3 to 5 atoms): 13 to 14 s each on 4 vCPUs (AMD EPYC).", "ωB97X-D3(BJ) relaxations of a neutral species, with its vibrations, and its single points in four functionals and with spin–orbit coupling, and its ions at that structure, its Hartree–Fock orbitals and its dipole in small fields, in PySCF, 3 runs (2 to 5 atoms): 21 to 797 s each on 4 vCPUs (AMD EPYC).", "CCSD(T) in a quadruple-zeta basis, in PySCF, 6 runs (5 atoms): 102 to 1,066 s each on 16 vCPUs (AMD EPYC).", "search over the ions' shapes, conformers and spins, with the learned potential OrbMol-v2, 2 runs (3 to 5 atoms): 21 to 24 s each on 4 vCPUs (AMD EPYC).", "ωB97X-D3(BJ) relaxations of a cation, with its vibrations, and its single points in four functionals and with spin–orbit coupling, in PySCF, 3 runs (2 to 5 atoms): 26 to 172 s each on 4 vCPUs (AMD EPYC).", "ωB97X-D3(BJ) relaxations of an anion, with its vibrations, and its single points in four functionals and with spin–orbit coupling, in PySCF, 2 runs (3 to 5 atoms): 272 to 561 s each on 4 vCPUs (AMD EPYC, Intel Xeon).", "CCSD(T) in a quadruple-zeta basis, in PySCF, 6 runs (3 atoms): 33 to 184 s each on 8 vCPUs (AMD EPYC).", "CCSD(T) in a quadruple-zeta basis, in PySCF, 2 runs (2 atoms): 7 to 11 s each on 4 vCPUs (AMD EPYC).", "ωB97X-D3(BJ) relaxations of an anion, in PySCF (2 atoms): 14 s on 4 vCPUs (AMD EPYC)."]}